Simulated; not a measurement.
{"formula": "SrLaCuGaO5", "space_group": "Cm", "property": "refractive index and optical absorption", "method": {"name": "r²SCAN by independent particles, moved to HSE06's gap, without excitons, local fields, phonons or spin–orbit coupling", "program": "dft", "known_error": "We have no test on magnets, and in our tests on 54 other crystals with direct gaps over 1.2 eV, it missed the refractive index measured below the gap by 3% on average."}, "notes": ["The onsets share the error of HSE06's gap. In our tests on nine magnetic oxides of copper, HSE06's gap was always wider than the measured one, by 1.4 eV on average.", "Coordinates of k are in the reciprocal axes of the conventional cell.", "The remaining notes are on the crystal's structure and ground state.", "r²SCAN can choose the wrong magnetic order, or give one to a crystal that really has none."], "caution": "Some of these results are doubtful; see the notes after them.", "structure": {"cell": {"a": 7.674, "b": 16.535, "c": 5.326, "beta": 133.81}, "sites": [["Sr", "4b", 0, 0.1399, 0], ["La", "4b", 0.0341, 0.3531, 0.036], ["Cu", "4b", 0.0179, 0.2499, 0.5172], ["Ga", "2a", 0.0746, 0, 0.6159], ["Ga", "2a", 0.4412, 0, 0.475], ["O", "2a", 0.1321, 0, 0.0212], ["O", "2a", 0.3887, 0, 0.7805], ["O", "4b", 0.0595, 0.3998, 0.5238], ["O", "4b", 0.2655, 0.2452, 0.016], ["O", "4b", 0.2694, 0.2438, 0.5201], ["O", "4b", 0.444, 0.4015, 0.4168]], "relaxed_in": "r²SCAN", "starting_structure": "a calculated one from the Alexandria database"}, "values": {"refractive_index_at_long_wavelengths": 2.01, "electronic_permittivity": 4.05, "refractive_index_at_589_nm": 2.09, "refractive_index_at_589_nm_by_polarisation": {"along b": 1.91, "along c": 2.15, "perpendicular to the bc plane": 2.19}, "birefringence_at_long_wavelengths": 0.203, "birefringence_at_589_nm": 0.275, "abbe_number": 16, "onset_of_direct_absorption_at_1_per_μm_eV": 3.7, "onset_above_band_gap_eV": 0.68, "onset_of_direct_absorption_at_10_per_μm_eV": 3.78, "direct_absorption_at_589_nm_per_μm": 0, "efficiency_of_an_ideal_solar_cell_0.5_μm_thick_by_direct_absorption_percent": 0.4}, "ground_state": {"method": "r²SCAN", "program": "dft", "energy_above_hull_meV_per_atom": 10, "magnetic_order": "antiferromagnetic"}, "notes_on_the_results": {"notes": ["Every transition is moved up by 2.53 eV, which makes the least direct gap 3.70 eV, as in HSE06. The band gap in HSE06 is 3.02 eV, and without phonons nothing is absorbed between the two.", "The transition across r²SCAN's least direct gap, at the zone-boundary point k = (0, 0, 0.5), is forbidden or nearly so: its Kane energy 2|p|²/m is under 0.01 eV. No transition at that point up to 3.0 eV higher has a mean Kane energy of 1 eV. But absorption is strong just above that gap, so the transition across the least direct gap doesn't describe the edge.", "Up to 11 eV, the mean ε₂, smoothed, has peaks of 6.8 at 4.0 eV, 2.1 at 4.8 eV and 0.55 at 6.1 eV.", "Sunlight (AM1.5G) offers 1.8 mA/cm² above the band gap of 3.02 eV, of which a film 500 nm thick on a mirror, with no reflection at its front, absorbs 0.2 by direct transitions. With only the radiative loss of a perfect absorber with that gap, a film's efficiency would be 0.4%. With so indirect a gap a real film also absorbs with a phonon's help, as silicon does, and could be far more efficient. That is as uncertain as the absorption near the edge.", "The shift exceeds the gap that it corrects, so the strength of the absorption near the edge is uncertain. Where that absorption is strong, the index is uncertain too, even at long wavelengths. In a magnet one shift for all transitions is crude, and those within an ion's own shell, which colour many such crystals, are missing. r²SCAN misplaces the f levels of La, so the transitions from or to them are unreliable.", "The remaining notes are on the crystal's structure and ground state.", "Without a U, the gap in r²SCAN of a compound with moments on an open d shell can be several times too narrow."]}, "run_times": {"this_property": ["HSE06 single point with band energies (18 atoms, 32 k-points, bands at 4 k-points, spin-polarised): 98 s on 16 vCPUs (AMD EPYC).", "r²SCAN single point with independent-particle optics, 2 runs (18 atoms, 147 k-points, spin-polarised): 86 s (1 k-point for the optics, 58 empty bands) and 83 min (88 empty bands) on 16 vCPUs (AMD EPYC).", "Together these used 23 vCPU-hours."]}}